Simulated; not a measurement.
{"formula": "YbSe", "space_group": "Fm-3m", "property": "relaxed structure and ground state", "method": {"name": "BLYP", "program": "dft", "in_general": "The crystal is relaxed with density functional theory in a plane-wave PAW code, using BLYP, a GGA functional, with spin. DFT starts from a learned potential's guess (PET-MAD or PET-OMat) where that lies near the starting structure, and from the starting structure too where the guess goes far. A few collinear magnetic orders are tried wherever a moment survives, and the relaxation keeps the starting symmetry unless such an order lowers it. All this is at 0 K, for perfectly ordered crystals, without zero-point energy, spin–orbit coupling, a Hubbard U or long-range dispersion forces."}, "notes": ["Yb's 4f electrons are in the valence. Functionals often place such levels poorly, and we haven't tested BLYP on them."], "values": {"volume_Å3_per_atom": 26.97, "density_g_per_cm3": 7.76, "formation_energy_eV_per_atom": -1.942, "band_gap_eV": 0.0, "magnetic_order": "none"}, "structure": {"cell": {"a": 5.998}, "sites": [["Yb", "4a", 0, 0, 0], ["Se", "4b", 0.5, 0.5, 0.5]], "relaxed_in": "BLYP", "starting_structure": "a measured one from the Crystallography Open Database", "before_relaxation": {"space_group": "Fm-3m", "cell": {"a": 5.867}, "sites": [["Yb", "4a", 0, 0, 0], ["Se", "4b", 0.5, 0.5, 0.5]]}}, "measured": ["Measured at an unlisted temperature: a = 5.867 Å (Wyckoff, Crystal Structures, volume 1, 1963; COD 9008774). The relaxed volume is 6.8% larger."], "notes_on_the_results": {"notes": ["Relaxed YbSe: space group Fm-3m, 2 atoms in the primitive cell, 26.97 Å³ per atom, 7.76 g/cm³", "Neighbours: Yb has 6 Se at 3.00 Å [YbSe₆ octahedron]. Se has 6 Yb at 3.00 Å.", "Formation energy: −1.942 eV per atom, from fcc Yb (space group Fm-3m) and trigonal Se (space group P3_121).", "Magnetism: no moments. No lower state came from starting with parallel spins.", "Band gap (BLYP): none, so it is a metal. The density of states at the Fermi level, averaged over about 0.1 eV, is 0.31 per eV per atom."]}, "run_times": {"this_calculation": ["BLYP single point, 4 runs (2 atoms): from 1 s (1,024 k-points, light settings) to 3 s (1,024 k-points, spin-polarised, light settings) on 4 vCPUs (AMD EPYC), summing to 8 s.", "BLYP relaxation, 2 runs (2 atoms): 7 s (12×12×12 k-mesh, 4 steps) and 7 s (16×16×16 k-mesh, 3 steps) on 4 vCPUs (AMD EPYC).", "BLYP single point with band energies (2 atoms, 9×9×9 k-mesh, bands at 145 k-points): 2 s on 4 vCPUs (AMD EPYC).", "Together these used 96 vCPU-seconds."]}}